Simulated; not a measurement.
{"formula": "Fr2AgSbI6", "space_group": "Fm-3m", "property": "Mössbauer parameters", "of": {"nucleus": "121Sb"}, "method": {"name": "r²SCAN+rVV10", "program": "dft", "known_error": "In our tests its isomer shifts missed 16 measured ones by 0.5 mm/s on average, and its quadrupole couplings missed 83 measured ones of various elements, three of them Sb's, by 10% in the median."}, "notes": ["The parameters are for atoms at rest. Velocities are for the γ ray of 37.13 keV.", "The isomer shift is against InSb, from the density at the nucleus by a straight line that is fitted to the measured shifts of 16 sites. In our tests that line put InSb itself at +0.47 mm/s, and not at zero. How well it ranks similar crystals hasn't been tested.", "The values leave out spin–orbit coupling.", "The remaining notes are on the crystal's structure and ground state.", "Nearly all the compounds of Fr from which the hull is built are copies of like elements' compounds, so a missing competing phase is likelier than usual.", "r²SCAN+rVV10 puts Cu's and Ag's filled d levels too high, so such a compound's gap is typically 1 to 2 eV too narrow, and can close."], "structure": {"cell": {"a": 11.932}, "sites": [["Fr", "8c", 0.25, 0.25, 0.25], ["Ag", "4a", 0, 0, 0], ["Sb", "4b", 0.5, 0.5, 0.5], ["I", "24e", 0.2482, 0, 0]], "relaxed_in": "r²SCAN+rVV10", "starting_structure": "a guess, made by putting other elements into another crystal's structure, with its cell estimated from like compounds, by learned potentials and a fit to DFT's volumes"}, "values": {"sites": {"Sb": {"isomer_shift_mm_per_s": -7.81, "quadrupole_coupling_mm_per_s": 0}}}, "ground_state": {"method": "r²SCAN+rVV10", "program": "dft", "energy_above_hull_meV_per_atom": 11, "magnetic_order": "none"}, "notes_on_the_results": {"notes": ["By Löwdin's projections, Sb's valence shell holds 1.96 s and 2.46 p electrons. These counts move charge from anions to cations, so they compare only between sites with like neighbours, and to about 0.03 electron. In a few test crystals an s electron was worth about −19 mm/s of shift, and a p electron +1."]}, "run_times": {"this_property": ["r²SCAN+rVV10 single point with electric field gradients (10 atoms, 5×5×5 k-mesh): 25 s on 4 vCPUs (Intel Xeon).", "r²SCAN+rVV10 single point (10 atoms, 5×5×5 k-mesh): 38 s on 4 vCPUs (Intel Xeon).", "Together these used 4.2 vCPU-minutes."]}}